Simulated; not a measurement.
{"formula": "BiSn5Te4", "space_group": "I4/mmm", "property": "relaxed structure and formation energy", "method": {"name": "r²SCAN+rVV10", "program": "our DFT code"}, "notes": ["A learned potential took the relaxation's first steps, and DFT finished it. No distortion of lower symmetry was looked for, except any that an order of spins or orbitals brings, so the crystal may be unstable against one.", "The values with spin–orbit coupling rest on a further run, with no atom moved. All the others leave it out. In our tests on six compounds, our DFT code and VASP differed by 0.01 eV per atom on average in the coupling's effect on the formation energy.", "The hull is built from a list of measured and predicted phases of these elements, in the same method. Most of those were relaxed by a learned potential and then loosely by DFT, which in a few left the potential's cell as it was.", "Without spin–orbit coupling, which lowers free atoms of Tl, Pb, Bi and Po, the cohesive energy is too high.", "The states at the Fermi level are averaged over about 0.1 eV.", "A label such as Sn1 counts that element's sites, in the structure's order.", "The formation energy is relative to rhombohedral Bi, grey Sn and trigonal Te.", "Our list of phases has no other structure of this formula, so none was compared."], "values": {"formation_energy_eV_per_atom": -0.199, "energy_above_hull_meV_per_atom": 28, "cohesive_energy_eV_per_atom": 3.19, "band_gap_eV": 0.0, "states_at_fermi_level_per_eV_per_atom": 0.21, "unenhanced_sommerfeld_coefficient_mJ_per_K2_per_mol_of_atoms": 0.49, "density_g_per_cm3": 6.94, "volume_Å3_per_atom": 31.42, "magnetic_order": "none", "formation_energy_with_spin_orbit_eV_per_atom": -0.186, "band_gap_with_spin_orbit_eV": 0.0, "states_at_fermi_level_with_spin_orbit_per_eV_per_atom": 0.2, "dimensions_of_bonding": 3, "is_polar": false, "nearest_neighbours_Å": {"Bi–Sn": 3.14, "Sn–Te": 3.14}, "neighbours": {"Bi": "6 Sn (4 at 3.14 and 2 at 3.18 Å) [octahedron]", "Sn1": "4 Bi at 3.14 Å and 2 Te at 3.17 Å", "Sn2": "5 Te (4 at 3.14 and 1 at 3.20 Å) and 1 Bi at 3.18 Å", "Sn3": "6 Te (4 at 3.14, 1 at 3.15 and 1 at 3.20 Å) [SnTe₆ octahedron]", "Te1": "6 Sn (4 at 3.14, 1 at 3.15 and 1 at 3.20 Å)", "Te2": "6 Sn (4 at 3.14, 1 at 3.17 and 1 at 3.20 Å)"}, "lowest_mixture_of_other_formulas": [{"formula": "SnTe", "space_group": "Fm-3m", "share_of_atoms": 0.8, "formation_energy_eV_per_atom": -0.283, "structure_is_from": "the Materials Project"}, {"formula": "Bi", "share_of_atoms": 0.1}, {"formula": "Sn", "share_of_atoms": 0.1}], "energy_above_that_mixture_meV_per_atom": 28}, "structure": {"cell": {"a": 4.445, "c": 31.797}, "sites": [["Bi", "2a", 0, 0, 0], ["Sn", "2b", 0, 0, 0.5], ["Sn", "4e", 0, 0, 0.0999], ["Sn", "4e", 0, 0, 0.2995], ["Te", "4e", 0, 0, 0.2003], ["Te", "4e", 0, 0, 0.4002]], "relaxed_in": "r²SCAN+rVV10", "before_relaxation": {"source": "a calculated one from the Alexandria database", "space_group": "I4/mmm", "cell": {"a": 4.493, "c": 32.179}, "sites": [["Bi", "2a", 0, 0, 0], ["Sn", "2b", 0, 0, 0.5], ["Sn", "4e", 0, 0, 0.0997], ["Sn", "4e", 0, 0, 0.2998], ["Te", "4e", 0, 0, 0.2001], ["Te", "4e", 0, 0, 0.3989]]}}, "notes_on_the_results": {"notes": ["Through its 2 Te, Sn1 shares corners with 10 Sn (Sn–Te–Sn 90 to 180°). Through its 5 Te, Sn2 shares edges with 8 Sn, and corners with 9 Sn (Sn–Te–Sn 90 to 180°). Through its 6 Te, Sn3 shares edges with 12 Sn, and corners with 6 Sn (Sn–Te–Sn 180°). That count leaves out Bi.", "No lower state came from starting with parallel or opposed spins."], "on_the_method": {"known_error": "On compounds with a large volume per atom in our tests, it missed measured formation enthalpies by 0.06 eV per atom and volumes by 1.7% on average. Its competing phases and elements may have used any of our builds. Put on one zero, their energies agreed within 0.13 meV per atom in nine of ten, but about one magnetic run in fifty ended in another state."}}, "run_times": {"relaxation_and_ground_state": ["The learned potential PET-MAD, first guess at the structure, which DFT may not use (10 atoms): 13 s on 4 vCPUs (AMD EPYC).", "Our DFT code, r²SCAN+rVV10 single point, 6 runs (10 atoms): from 12 s (25 k-points, spin-polarised) to 19 s (128 k-points, spin-polarised, light settings) on 4 vCPUs (AMD EPYC), summing to 95 s.", "Our DFT code, r²SCAN+rVV10 single point, 3 runs (20 atoms, spin-polarised, light settings): from 10 s (64 k-points) to 18 s (100 k-points) on 16 vCPUs (AMD EPYC), summing to 40 s.", "Our DFT code, r²SCAN+rVV10 relaxation (10 atoms, 144 k-points, 5 steps): 12 s on 16 vCPUs (AMD EPYC).", "Our DFT code, r²SCAN+rVV10 single point with band energies (10 atoms, 243 k-points, bands at 91 k-points): 15 s on 16 vCPUs (AMD EPYC).", "Our DFT code, r²SCAN+rVV10 single point with density of states (10 atoms, 81 k-points, 648-point k-mesh for the density of states): 10 s on 16 vCPUs (AMD EPYC).", "Our DFT code, r²SCAN+rVV10+SOC single point with density of states (10 atoms, 81 k-points, 648-point k-mesh for the density of states): 27 s on 16 vCPUs (AMD EPYC).", "Together these used 35 vCPU-minutes."]}}